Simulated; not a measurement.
{"formula": "Cs2LiH3", "space_group": "Cmcm", "property": "orbital make-up of the electronic states", "method": {"name": "r²SCAN, with Löwdin's projections of the states", "program": "our DFT code", "known_error": "In our tests on 61 crystals, our DFT code and VASP agreed within 0.05 eV on a centre and 1 point on a share nine times in ten, but another choice of orbitals often changes a share by 10 to 60% of itself, and typically moves a centre by 0.1 eV, or by 0.3 for an early metal's d and 0.7 for a metal's p."}, "notes": ["Our DFT code projects the states on free atoms' orbitals, made orthogonal by Löwdin's method, and our own script averages over energy, so counts and shares are approximate.", "A shell's centre is the mean energy of the middle 80% of its filled states, over all its element's atoms, and its marks are the means around their 10% and 90% points. Its count includes its share of the bonds, so a formally empty shell has one too.", "Energies are from the valence-band top, and states are counted down to −12 eV, or −17 for Cs 5p. A shell may have gaps between its marks, so its centre is a mean and needn't be a level. Weight in a distant band can pull a mark far out, and the centre too.", "The shares of the highest filled and the lowest empty state are means over any states that are degenerate with them. Those within 0.3 eV can differ, since a flatter band nearby can outweigh that state.", "The empty d shell of Cs isn't projected on, so the other atoms' shares take in part of that weight.", "These states are calculated without spin–orbit coupling, which would split Cs 5p.", "The remaining notes are on the crystal's structure and ground state.", "The gap in r²SCAN is typically 20 to 30% too narrow, by our tests."], "caution": "Some of these results are doubtful; see the notes after them.", "structure": {"cell": {"a": 13.979, "b": 6.652, "c": 6.26}, "sites": [["Cs", "8g", 0.147, 0.243, 0.25], ["Li", "4c", 0, 0.8288, 0.25], ["H", "4a", 0, 0, 0], ["H", "8g", 0.126, 0.7075, 0.25]], "relaxed_in": "r²SCAN", "starting_structure": "a calculated one from the Alexandria database"}, "values": {"filled_shells": {"Cs 5p": {"electrons_per_atom": 6.0, "centre_eV": -8.04, "lower_mark_eV": -8.4, "upper_mark_eV": -7.7}, "H 1s": {"electrons_per_atom": 1.6, "centre_eV": -0.52, "lower_mark_eV": -1.3, "upper_mark_eV": -0.1}}, "shares_within_0.3_eV_of_the_valence_band_top_percent": {"H 1s": 88, "the rest": 12}, "shares_within_0.3_eV_of_the_conduction_band_bottom_percent": {"H 1s": 5, "the rest": 95}, "shares_of_the_highest_filled_state_percent": {"H 1s": 87, "the rest": 13}, "shares_of_the_lowest_empty_state_percent": {"H 1s": 4, "the rest": 96}}, "ground_state": {"method": "r²SCAN", "program": "our DFT code", "energy_above_hull_meV_per_atom": 23, "magnetic_order": "none"}, "notes_on_the_results": {"notes": ["The highest energy at which Cs 5p holds most of the states is −7.65 eV, and the next band begins 5.60 eV above that.", "The rest of the states lies in shells that aren't named, such as most elements' outer s, or in no orbital, as between the atoms. At the conduction-band bottom it is so large that the named shells are a poor description. Most metals' empty p shells aren't projected on, so their neighbours' counts and shares take in part of that weight."]}, "run_times": {"this_property": ["Our DFT code, r²SCAN single point with density of states (12 atoms, 4×4×4 k-mesh, 9×9×9 k-mesh for the density of states): 21 s on 16 vCPUs (Intel Xeon)."]}}